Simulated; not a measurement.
{"formula": "Rb3Nb2AsSe11", "space_group": "Cc", "property": "relaxed structure and ground state", "method": {"name": "r²SCAN0", "program": "dft", "in_general": "The crystal is relaxed with density functional theory in a plane-wave PAW code, using r²SCAN0, a hybrid of r²SCAN with a quarter of exact exchange, with spin. DFT starts from a learned potential's guess (PET-MAD or PET-OMat) where that lies near the starting structure, and from the starting structure too where the guess goes far. A few collinear magnetic orders are tried wherever a moment survives, and the relaxation keeps the starting symmetry unless such an order lowers it. All this is at 0 K, for perfectly ordered crystals, without zero-point energy, spin–orbit coupling, a Hubbard U or long-range dispersion forces. Here r²SCAN relaxes each crystal first and searches its magnetic orders. r²SCAN0 then relaxes it again on a coarser k-mesh, and its energy is corrected to the usual mesh by the change that r²SCAN shows between the two. In HSE06, where we tested it, that leaves an error of about 2 meV per atom in an insulator, and up to 20 in a metal. Where both functionals give a crystal no moments and a gap of over 0.15 eV, and r²SCAN shows that the coarser mesh displaces its structure, that is corrected in the same way.", "caveats": ["Here k is in the reciprocal axes of the conventional cell. r²SCAN0 is meant for wide gaps. In our tests, those that it put under 5 eV were 0.8 eV too wide on average."]}, "values": {"volume_Å3_per_atom": 30.37, "density_g_per_cm3": 4.46, "formation_energy_eV_per_atom": -0.931, "band_gap_eV": 2.88, "least_direct_gap_eV": 2.96, "magnetic_order": "none"}, "structure": {"cell": {"a": 15.213, "b": 13.554, "c": 10.151, "beta": 99.29}, "sites": [["Rb", "4a", 0, 0.0671, 0], ["Rb", "4a", 0.1133, 0.4193, 0.7568], ["Rb", "4a", 0.2512, 0.0761, 0.6693], ["Nb", "4a", 0.1994, 0.2282, 0.2745], ["Nb", "4a", 0.3853, 0.2946, 0.0912], ["As", "4a", 0.4652, 0.1574, 0.8286], ["Se", "4a", 0.0323, 0.1665, 0.6769], ["Se", "4a", 0.0917, 0.3046, 0.0792], ["Se", "4a", 0.1176, 0.3419, 0.4279], ["Se", "4a", 0.1333, 0.0822, 0.3307], ["Se", "4a", 0.2057, 0.2051, 0.0208], ["Se", "4a", 0.299, 0.4554, 0.0255], ["Se", "4a", 0.3044, 0.4033, 0.2439], ["Se", "4a", 0.3266, 0.254, 0.4762], ["Se", "4a", 0.3667, 0.1671, 0.2965], ["Se", "4a", 0.3988, 0.3143, 0.8378], ["Se", "4a", 0.4011, 0.1049, 0.0187]], "relaxed_in": "r²SCAN0", "starting_structure": "a measured one from the Crystallography Open Database", "before_relaxation": {"space_group": "Cc", "cell": {"a": 15.111, "b": 13.242, "c": 10.041, "beta": 99.77}, "sites": [["Rb", "4a", 0, 0.0679, 0], ["Rb", "4a", 0.1149, 0.4234, 0.7541], ["Rb", "4a", 0.2502, 0.0785, 0.6734], ["Nb", "4a", 0.2013, 0.2259, 0.2726], ["Nb", "4a", 0.3851, 0.2929, 0.0881], ["As", "4a", 0.4683, 0.157, 0.822], ["Se", "4a", 0.0344, 0.1689, 0.6731], ["Se", "4a", 0.0906, 0.3072, 0.0764], ["Se", "4a", 0.1208, 0.3407, 0.4305], ["Se", "4a", 0.131, 0.0796, 0.3308], ["Se", "4a", 0.2054, 0.2043, 0.0143], ["Se", "4a", 0.2986, 0.4602, 0.025], ["Se", "4a", 0.3064, 0.4039, 0.2467], ["Se", "4a", 0.3319, 0.2492, 0.4788], ["Se", "4a", 0.3697, 0.1599, 0.2932], ["Se", "4a", 0.3976, 0.3171, 0.8299], ["Se", "4a", 0.4001, 0.0993, 0.0108]]}}, "measured": ["Measured at an unlisted temperature: a = 15.111 Å, b = 13.242 Å, c = 10.041 Å and β = 99.77° (Do and Kanatzidis, Journal of Alloys and Compounds 381, 41, 2004; COD 1536471). The relaxed volume is 4.3% larger. In the measured cell, the relaxed fractional coordinates put every atom within 0.11 Å of its measured place."], "notes_on_the_results": {"notes": ["Relaxed Rb₃Nb₂AsSe₁₁: space group Cc, 34 atoms in the primitive cell, 30.37 Å³ per atom, 4.46 g/cm³", "Neighbours: Rb1 has 11 Se at 3.46 to 4.29 Å and 2 Nb at 4.25 and 4.36 Å [1 more Se at 4.47 Å]. Rb2 has 10 Se at 3.51 to 4.14 Å and 1 As at 4.07 Å [1 more Se at 4.30 Å]. Rb3 has 10 Se at 3.38 to 4.14 Å and 1 As at 3.57 Å [2 more Se at 4.59 to 4.64 Å]. Nb1 has 7 Se at 2.33 to 2.90 Å [distorted NbSe₇ pentagonal bipyramid]. Nb2 has 7 Se at 2.33 to 2.97 Å [distorted NbSe₇ pentagonal bipyramid]. As has 3 Se (1 at 2.36, 1 at 2.37 and 1 at 2.41 Å) and 2 Rb at 3.57 and 4.07 Å. Se1 and Se4 have 1 Nb at 2.33 Å and 4 Rb at 3.38 to 3.69 Å. Se2 has 1 Se at 2.35 Å, 1 Nb at 2.58 Å (Se–Se–Nb 64°) and 3 Rb (1 at 3.55, 1 at 3.69 and 1 at 4.14 Å). Se3 has 1 As at 2.37 Å, 1 Nb at 2.64 Å (As–Se–Nb 106°) and 2 Rb at 3.51 and 3.67 Å. Se5 has 1 Se at 2.35 Å, 2 Nb at 2.61 and 2.97 Å and 4 Rb at 3.62 to 4.13 Å. Se6 and Se8 have 1 Se at 2.32 to 2.33 Å, 1 Nb at 2.58 to 2.60 Å (Se–Se–Nb 64 to 65°) and 2 Rb at 3.42 to 3.63 Å. Se7 has 1 Se at 2.32 Å, 2 Nb at 2.59 and 2.90 Å and 2 Rb at 3.64 and 3.79 Å. Se9 has 1 Se at 2.33 Å, 2 Nb at 2.65 and 2.76 Å and 2 Rb at 3.86 and 4.01 Å. Se10 and Se11 have 1 As at 2.36 to 2.41 Å, 1 Nb at 2.63 to 2.70 Å (As–Se–Nb 90 to 93°) and 3 Rb at 3.72 to 4.29 Å. The shortest Nb–Nb distance is 3.74 Å.", "Formation energy: −0.931 eV per atom, from bcc Rb (space group Im-3m), bcc Nb (space group Im-3m), grey As (space group R-3m) and trigonal Se (space group P3_121).", "Magnetism: no moments.", "r²SCAN had relaxed the crystal to 30.54 Å³ per atom.", "Band gap (r²SCAN0): 2.88 eV, indirect, from Γ to a point near k = (0.89, 0, −0.56). The least direct gap is 2.96 eV, at a point near k = (0.74, 0, 0.41). On this structure r²SCAN's gap is 1.53 eV, and its least direct gap is 1.60 eV. Here k is in the reciprocal axes of the conventional cell. r²SCAN0 is meant for wide gaps. In our tests, those that it put under 5 eV were 0.8 eV too wide on average."]}, "run_times": {"this_calculation": ["The learned potential PET-MAD, first guess at the structure, which DFT may not use (34 atoms): 11 s on 4 vCPUs (AMD EPYC).", "r²SCAN single point, 3 runs (34 atoms): from 24 s (12 k-points, spin-polarised) to 45 s (48 k-points) on 16 vCPUs, summing to 1.7 min.", "r²SCAN single point (34 atoms, 9 k-points): 42 s on 4 vCPUs (AMD EPYC).", "r²SCAN relaxation (34 atoms, 12 k-points, 8 steps): 42 s on 16 vCPUs (AMD EPYC).", "r²SCAN0 relaxation (34 atoms, 9 k-points, 8 steps): 3.0 min on 32 vCPUs (AMD EPYC).", "r²SCAN single point with band energies, 3 runs (34 atoms, 12 k-points): from 34 s (bands at 15 k-points) to 79 s (bands at 49 k-points) on 16 vCPUs (Intel Xeon), summing to 2.6 min.", "r²SCAN0 single point with band energies (34 atoms, 9 k-points, bands at 2 k-points): 1.7 min on 32 vCPUs (AMD EPYC).", "Together these used 3.9 vCPU-hours."]}}